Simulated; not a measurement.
{"material": "amorphous B₀.₆Zn₀.₄O₀.₇₉N₀.₃₄ on Si", "family": "amorphous insulators on silicon, germanium and other cubic channels", "design": {"channel": "Si", "host": "B", "guest": "Zn", "share": 0.4, "nitrogen": 0.3}, "what": "one periodic stack of amorphous B₀.₆Zn₀.₄O₀.₇₉N₀.₃₄ and Si(001), with two interfaces", "formula": "Zn30B45N29O70Si88", "method": "A stack is periodic, with two abrupt interfaces on Si(001), and has no native oxide, interlayer, hydrogen or fixed charge. The insulator has just enough extra anions to take the electrons of the faces' cut bonds. The insulator was melted and quenched between the faces by the learned potential PET-MAD, with every mass set to 25 u, under restraints that keep the channel whole, its back bonds free of anions, the anions apart and the film unpolarised. Then r²SCAN relaxed it for up to about eight steps at one k-point, with the channel's inner planes held, and lined up the two sides by the potentials at their atoms. The insulator's edges are medians over 6 cells of the glass alone, which PET-MAD quenched and r²SCAN relaxed. They are from PBE0 with 1/ε∞ of exact exchange, in one snapshot of PET-MAD's zero-point and 300 K vibrations. The channel's edges are HSE06's at r²SCAN's lattice, with the valence edge raised as spin–orbit coupling raises r²SCAN's. The code is our DFT code, but for the channel's lattice and spin–orbit shift and the glass's ε∞, which are VASP's.", "check_against_measurements": {"summary": "This method failed its check, against internal photoemission from one group on 12 channels and photoemission from seven groups on silicon. Between channels, a change in the insulator's conduction edge over the channel's valence edge was 0.68 eV off (root mean square), where 0.5 was allowed and predicting no change gives 0.70. A change of insulator was 0.69 eV off for electrons, against 0.64, and 0.87 for holes, against 0.92. Without silica, both were about twice as far off as predicting no change. Against internal photoemission, the conduction edges of insulators other than silica lay 0.5 eV too low on silicon, on average, and 0.5 eV too high on germanium. Barriers for holes were 0.7 eV too high on average, and Al₂O₃'s and HfO₂'s on silicon 0.9 to 2.3 eV too high. Nine of the alloy channels weren't compared, SiGe among them. The channel's gap, which the barrier for electrons subtracts, is unchecked, as are the density, the permittivity and the bonds.", "properties": {}}, "caveats": ["The potential feels no long-range field, and it sets where the ions near the interface end up, and so the interface's dipole. Melting eight pairs again in r²SCAN moved their mean barriers by up to 0.7 eV, and the standard errors leave that out.", "A stack has a gap if r²SCAN gives it over 0.3 eV at its one k-point. The others are averaged in, and the mean is unsound if they are the majority.", "By our own rule, a cell is partly crystallised if its cations' strongest Bragg peak is over half a perfect crystal's. Glassy ones have 0.15 to 0.4 of it, and some lie between.", "The hybrid's gaps of these glasses can miss those of real films by about 2 eV either way. Silica's is 9.9 eV against a measured 8.9 (Afanas'ev and Stesmans, 2000)."], "this_stack": {"electron_barrier_ev": 1.047, "hole_barrier_ev": 3.248, "r2scan_gap_at_one_k_point_ev": 0.984}, "mean_of_all_stacks": {"electron_barrier_ev": 1.732, "hole_barrier_ev": 2.563, "percent_with_a_gap": 60.0}, "partly_crystallised": false, "strongest_bragg_peak_of_the_cations": 0.117, "mean_atom_of_the_channel_faces": {"bonds_to_insulator_anions": 2.0, "bonds_to_insulator_cations": 0.125, "bonds_along_the_face": 0.0, "share_with_under_four_bonds": 0.0}, "largest_force_left_ev_angstrom": 0.799, "quench_ps": 15.0, "structure_from_learned_potential": {"lattice_angstrom": [[10.88, 0.0, 0.0], [0.0, 10.88, 0.0], [0.0, 0.0, 32.737]], "sites_fractional": [["Si", 0.9896, 0.9867, 0.4095], ["Si", 0.2813, 0.2568, 0.4153], ["Si", 0.0466, 0.5269, 0.4161], ["Si", 0.2444, 0.7262, 0.4126], ["Si", 0.5279, 0.0159, 0.42], ["Si", 0.735, 0.2234, 0.4185], ["Si", 0.4789, 0.4713, 0.4161], ["Si", 0.7996, 0.7713, 0.4254], ["Si", 0.1306, 0.3669, 0.3762], ["Si", 0.3892, 0.1183, 0.3736], ["Si", 0.1327, 0.8704, 0.3727], ["Si", 0.3796, 0.6155, 0.3717], ["Si", 0.6313, 0.3708, 0.3768], ["Si", 0.8704, 0.1233, 0.3723], ["Si", 0.6361, 0.8659, 0.3812], ["Si", 0.8894, 0.6279, 0.3778], ["Si", 0.9998, 0.2501, 0.3333], ["Si", 0.2541, 0.0014, 0.3327], ["Si", 0.0017, 0.7511, 0.332], ["Si", 0.2489, 0.4945, 0.332], ["Si", 0.5041, 0.2532, 0.3325], ["Si", 0.7458, 0.9938, 0.3334], ["Si", 0.5065, 0.7506, 0.335], ["Si", 0.7544, 0.5032, 0.3357], ["Si", 0.125, 0.125, 0.2908], ["Si", 0.375, 0.375, 0.2908], ["Si", 0.125, 0.625, 0.2908], ["Si", 0.375, 0.875, 0.2908], ["Si", 0.625, 0.125, 0.2908], ["Si", 0.875, 0.375, 0.2908], ["Si", 0.625, 0.625, 0.2908], ["Si", 0.875, 0.875, 0.2908], ["Si", 0.0, 0.0, 0.2493], ["Si", 0.25, 0.25, 0.2493], ["Si", 0.0, 0.5, 0.2493], ["Si", 0.25, 0.75, 0.2493], ["Si", 0.5, 0.0, 0.2493], ["Si", 0.75, 0.25, 0.2493], ["Si", 0.5, 0.5, 0.2493], ["Si", 0.75, 0.75, 0.2493], ["Si", 0.125, 0.375, 0.2077], ["Si", 0.375, 0.125, 0.2077], ["Si", 0.125, 0.875, 0.2077], ["Si", 0.375, 0.625, 0.2077], ["Si", 0.625, 0.375, 0.2077], ["Si", 0.875, 0.125, 0.2077], ["Si", 0.625, 0.875, 0.2077], ["Si", 0.875, 0.625, 0.2077], ["Si", 0.0, 0.25, 0.1662], ["Si", 0.25, 0.0, 0.1662], ["Si", 0.0, 0.75, 0.1662], ["Si", 0.25, 0.5, 0.1662], ["Si", 0.5, 0.25, 0.1662], ["Si", 0.75, 0.0, 0.1662], ["Si", 0.5, 0.75, 0.1662], ["Si", 0.75, 0.5, 0.1662], ["Si", 0.125, 0.125, 0.1246], ["Si", 0.375, 0.375, 0.1246], ["Si", 0.125, 0.625, 0.1246], ["Si", 0.375, 0.875, 0.1246], ["Si", 0.625, 0.125, 0.1246], ["Si", 0.875, 0.375, 0.1246], ["Si", 0.625, 0.625, 0.1246], ["Si", 0.875, 0.875, 0.1246], ["Si", 0.0041, 0.9958, 0.081], ["Si", 0.2545, 0.2463, 0.0867], ["Si", 0.9979, 0.504, 0.083], ["Si", 0.2446, 0.7573, 0.0789], ["Si", 0.4955, 0.002, 0.0831], ["Si", 0.7517, 0.2509, 0.0826], ["Si", 0.4988, 0.501, 0.0829], ["Si", 0.7504, 0.7497, 0.0841], ["Si", 0.1287, 0.369, 0.0486], ["Si", 0.374, 0.1318, 0.0422], ["Si", 0.1244, 0.8842, 0.0314], ["Si", 0.3739, 0.6274, 0.0403], ["Si", 0.6264, 0.3752, 0.0413], ["Si", 0.8819, 0.1291, 0.0418], ["Si", 0.6185, 0.8716, 0.0442], ["Si", 0.8797, 0.6358, 0.0407], ["Si", 0.0311, 0.238, 0.0026], ["Si", 0.2442, 0.0424, 0.9931], ["Si", 0.9637, 0.7803, 0.9913], ["Si", 0.2677, 0.4692, 0.007], ["Si", 0.4803, 0.2735, 0.9996], ["Si", 0.7571, 0.9891, 0.0076], ["Si", 0.5253, 0.724, 0.9997], ["Si", 0.7348, 0.5222, 0.0037], ["O", 0.2019, 0.9473, 0.771], ["O", 0.8762, 0.1137, 0.7849], ["B", 0.0064, 0.4152, 0.4916], ["B", 0.0552, 0.5899, 0.6219], ["O", 0.1841, 0.1104, 0.9006], ["Zn", 0.8225, 0.2757, 0.5141], ["N", 0.4506, 0.9382, 0.7249], ["B", 0.0818, 0.6435, 0.9268], ["O", 0.1972, 0.6935, 0.922], ["O", 0.0665, 0.1058, 0.6253], ["O", 0.3673, 0.973, 0.5517], ["O", 0.8014, 0.2793, 0.4574], ["B", 0.8895, 0.0196, 0.5207], ["B", 0.0828, 0.6943, 0.7345], ["O", 0.276, 0.4635, 0.5854], ["O", 0.7437, 0.2872, 0.7893], ["O", 0.6872, 0.2297, 0.546], ["Zn", 0.9795, 0.177, 0.7361], ["B", 0.9648, 0.895, 0.7363], ["B", 0.869, 0.3786, 0.9476], ["N", 0.85, 0.8874, 0.9807], ["Zn", 0.6, 0.3413, 0.7414], ["Zn", 0.4716, 0.3227, 0.9018], ["Zn", 0.9821, 0.4034, 0.6965], ["O", 0.6337, 0.6248, 0.9879], ["N", 0.1805, 0.9589, 0.6704], ["O", 0.9613, 0.8757, 0.6135], ["B", 0.7645, 0.912, 0.9463], ["O", 0.5731, 0.7064, 0.7713], ["N", 0.7844, 0.7174, 0.4752], ["O", 0.3784, 0.3641, 0.43], ["Zn", 0.286, 0.0226, 0.7138], ["N", 0.1682, 0.3191, 0.9139], ["B", 0.452, 0.5404, 0.7015], ["O", 0.6879, 0.0118, 0.9606], ["B", 0.1446, 0.4391, 0.9306], ["N", 0.4345, 0.0912, 0.7838], ["B", 0.4483, 0.9738, 0.7685], ["Zn", 0.3979, 0.0973, 0.5002], ["Zn", 0.1637, 0.3791, 0.6256], ["B", 0.2088, 0.7396, 0.584], ["Zn", 0.5263, 0.0728, 0.6954], ["N", 0.2467, 0.1833, 0.4637], ["Zn", 0.7215, 0.3868, 0.8775], ["O", 0.7805, 0.631, 0.768], ["Zn", 0.4287, 0.2451, 0.6453], ["O", 0.7727, 0.7323, 0.5499], ["O", 0.5168, 0.5212, 0.4625], ["O", 0.4977, 0.3812, 0.6126], ["N", 0.7584, 0.0942, 0.6569], ["Zn", 0.3571, 0.3936, 0.8133], ["N", 0.1282, 0.7067, 0.6196], ["B", 0.9778, 0.4424, 0.5684], ["O", 0.2433, 0.0009, 0.842], ["B", 0.729, 0.9588, 0.8287], ["O", 0.6135, 0.2521, 0.8704], ["O", 0.6481, 0.2009, 0.7103], ["O", 0.3573, 0.8164, 0.8973], ["O", 0.2632, 0.2929, 0.6635], ["N", 0.1144, 0.3016, 0.7238], ["Zn", 0.1257, 0.3498, 0.7811], ["O", 0.5126, 0.2286, 0.9535], ["B", 0.1899, 0.0027, 0.8814], ["O", 0.7308, 0.614, 0.8777], ["O", 0.0937, 0.5201, 0.655], ["O", 0.0066, 0.6172, 0.7543], ["N", 0.4522, 0.9758, 0.4629], ["Zn", 0.8015, 0.5982, 0.5867], ["B", 0.273, 0.9673, 0.5783], ["Zn", 0.9143, 0.0414, 0.6441], ["Zn", 0.7134, 0.5622, 0.6766], ["N", 0.1213, 0.3295, 0.8375], ["O", 0.8615, 0.2511, 0.6981], ["O", 0.67, 0.9814, 0.5988], ["O", 0.941, 0.1237, 0.5289], ["B", 0.1628, 0.1968, 0.9308], ["B", 0.5612, 0.8102, 0.7969], ["O", 0.1538, 0.8945, 0.8986], ["O", 0.2833, 0.6716, 0.5601], ["O", 0.8524, 0.9475, 0.8372], ["B", 0.2733, 0.5536, 0.748], ["O", 0.0601, 0.0714, 0.4451], ["O", 0.5222, 0.0578, 0.8766], ["N", 0.3706, 0.5076, 0.5192], ["O", 0.4443, 0.8654, 0.7954], ["B", 0.0823, 0.9173, 0.694], ["B", 0.1624, 0.9875, 0.8081], ["O", 0.6779, 0.7202, 0.7087], ["N", 0.0401, 0.8073, 0.7148], ["O", 0.8938, 0.8893, 0.4305], ["N", 0.3427, 0.2961, 0.8614], ["B", 0.0754, 0.8323, 0.6071], ["O", 0.9156, 0.8942, 0.7725], ["Zn", 0.7565, 0.7024, 0.8271], ["B", 0.6574, 0.0643, 0.6312], ["B", 0.757, 0.1866, 0.6884], ["Zn", 0.2985, 0.8028, 0.7613], ["Zn", 0.5117, 0.7874, 0.7028], ["N", 0.1397, 0.1574, 0.9732], ["O", 0.5736, 0.3997, 0.5189], ["Zn", 0.8041, 0.8875, 0.5803], ["N", 0.6629, 0.85, 0.8189], ["O", 0.0369, 0.3433, 0.5854], ["O", 0.9665, 0.4767, 0.4573], ["B", 0.8876, 0.5604, 0.7463], ["O", 0.474, 0.7729, 0.956], ["O", 0.2534, 0.5109, 0.7858], ["O", 0.5268, 0.6874, 0.8907], ["B", 0.3466, 0.8967, 0.4612], ["N", 0.1807, 0.8694, 0.581], ["B", 0.6083, 0.5923, 0.8911], ["Zn", 0.2935, 0.6202, 0.4793], ["O", 0.3808, 0.3836, 0.9915], ["O", 0.9518, 0.3338, 0.975], ["O", 0.7865, 0.4667, 0.9602], ["B", 0.236, 0.8023, 0.9064], ["Zn", 0.4986, 0.0541, 0.9358], ["N", 0.9814, 0.699, 0.9466], ["Zn", 0.8339, 0.7011, 0.9161], ["O", 0.8676, 0.3414, 0.9085], ["O", 0.2665, 0.0577, 0.6087], ["B", 0.9251, 0.9907, 0.8042], ["N", 0.69, 0.0893, 0.8258], ["O", 0.8334, 0.4353, 0.8339], ["B", 0.5826, 0.2803, 0.5349], ["B", 0.2105, 0.3131, 0.8683], ["N", 0.3269, 0.1924, 0.7246], ["B", 0.4536, 0.7556, 0.9152], ["Zn", 0.8339, 0.5609, 0.4935], ["B", 0.4875, 0.4758, 0.5007], ["B", 0.7959, 0.7879, 0.5119], ["Zn", 0.5, 0.0455, 0.5816], ["N", 0.1578, 0.6154, 0.4369], ["N", 0.8347, 0.9149, 0.518], ["O", 0.6288, 0.1234, 0.4328], ["O", 0.8671, 0.5401, 0.7037], ["O", 0.565, 0.4867, 0.7063], ["B", 0.1781, 0.0638, 0.4585], ["O", 0.8916, 0.4344, 0.765], ["O", 0.578, 0.4762, 0.9001], ["O", 0.4286, 0.6451, 0.6781], ["B", 0.7675, 0.1635, 0.8005], ["N", 0.3407, 0.7717, 0.4511], ["Zn", 0.0662, 0.1752, 0.5696], ["O", 0.2107, 0.2127, 0.5354], ["B", 0.5881, 0.4552, 0.6154], ["O", 0.4564, 0.3101, 0.7729], ["O", 0.4712, 0.2135, 0.5402], ["N", 0.6793, 0.5333, 0.6201], ["O", 0.3457, 0.0025, 0.9603], ["N", 0.9226, 0.4314, 0.5263], ["B", 0.825, 0.3873, 0.7963], ["O", 0.113, 0.3508, 0.4887], ["O", 0.3534, 0.4911, 0.7225], ["Zn", 0.9831, 0.3843, 0.8654], ["B", 0.4045, 0.1985, 0.7601], ["B", 0.2339, 0.2673, 0.7049], ["O", 0.0466, 0.0182, 0.8172], ["O", 0.2281, 0.9552, 0.4688], ["B", 0.6823, 0.6863, 0.7483], ["Zn", 0.2399, 0.6652, 0.6706], ["N", 0.5298, 0.1051, 0.6368], ["O", 0.1858, 0.4901, 0.966], ["N", 0.9722, 0.5565, 0.5901], ["B", 0.17, 0.0421, 0.6364], ["N", 0.217, 0.6699, 0.7323], ["Zn", 0.3872, 0.1282, 0.8399], ["Zn", 0.3455, 0.3315, 0.5529], ["O", 0.7452, 0.8506, 0.9127], ["B", 0.1861, 0.2522, 0.4965], ["B", 0.3121, 0.5472, 0.557], ["O", 0.9854, 0.0006, 0.7098], ["B", 0.6092, 0.1339, 0.8582], ["O", 0.0719, 0.5229, 0.9088]]}, "structure_after_r2scan": {"lattice_angstrom": [[10.88, 0.0, 0.0], [0.0, 10.88, 0.0], [0.0, 0.0, 32.737]], "sites_fractional": [["Si", 0.981, 0.9849, 0.4085], ["Si", 0.2729, 0.2572, 0.4134], ["Si", 0.0365, 0.528, 0.4142], ["Si", 0.237, 0.7277, 0.411], ["Si", 0.5215, 0.0171, 0.418], ["Si", 0.7274, 0.2247, 0.4172], ["Si", 0.4682, 0.4721, 0.4152], ["Si", 0.7895, 0.771, 0.4219], ["Si", 0.1236, 0.3678, 0.3757], ["Si", 0.3841, 0.1197, 0.3727], ["Si", 0.1279, 0.8737, 0.3722], ["Si", 0.3731, 0.6174, 0.3711], ["Si", 0.6248, 0.3738, 0.377], ["Si", 0.8655, 0.125, 0.3721], ["Si", 0.6292, 0.8662, 0.3803], ["Si", 0.8833, 0.6285, 0.3758], ["Si", 0.9973, 0.2484, 0.3327], ["Si", 0.252, 0.0008, 0.3319], ["Si", 0.0004, 0.7512, 0.3313], ["Si", 0.2463, 0.4928, 0.3315], ["Si", 0.5022, 0.2531, 0.332], ["Si", 0.7437, 0.9928, 0.3329], ["Si", 0.5033, 0.7488, 0.334], ["Si", 0.7513, 0.5014, 0.3348], ["Si", 0.125, 0.125, 0.2908], ["Si", 0.375, 0.375, 0.2908], ["Si", 0.125, 0.625, 0.2908], ["Si", 0.375, 0.875, 0.2908], ["Si", 0.625, 0.125, 0.2908], ["Si", 0.875, 0.375, 0.2908], ["Si", 0.625, 0.625, 0.2908], ["Si", 0.875, 0.875, 0.2908], ["Si", 0.0, 0.0, 0.2493], ["Si", 0.25, 0.25, 0.2493], ["Si", 0.0, 0.5, 0.2493], ["Si", 0.25, 0.75, 0.2493], ["Si", 0.5, 0.0, 0.2493], ["Si", 0.75, 0.25, 0.2493], ["Si", 0.5, 0.5, 0.2493], ["Si", 0.75, 0.75, 0.2493], ["Si", 0.125, 0.375, 0.2077], ["Si", 0.375, 0.125, 0.2077], ["Si", 0.125, 0.875, 0.2077], ["Si", 0.375, 0.625, 0.2077], ["Si", 0.625, 0.375, 0.2077], ["Si", 0.875, 0.125, 0.2077], ["Si", 0.625, 0.875, 0.2077], ["Si", 0.875, 0.625, 0.2077], ["Si", 0.0, 0.25, 0.1662], ["Si", 0.25, 0.0, 0.1662], ["Si", 0.0, 0.75, 0.1662], ["Si", 0.25, 0.5, 0.1662], ["Si", 0.5, 0.25, 0.1662], ["Si", 0.75, 0.0, 0.1662], ["Si", 0.5, 0.75, 0.1662], ["Si", 0.75, 0.5, 0.1662], ["Si", 0.125, 0.125, 0.1246], ["Si", 0.375, 0.375, 0.1246], ["Si", 0.125, 0.625, 0.1246], ["Si", 0.375, 0.875, 0.1246], ["Si", 0.625, 0.125, 0.1246], ["Si", 0.875, 0.375, 0.1246], ["Si", 0.625, 0.625, 0.1246], ["Si", 0.875, 0.875, 0.1246], ["Si", 0.002, 0.9963, 0.0803], ["Si", 0.2541, 0.2467, 0.0862], ["Si", 0.9982, 0.5033, 0.0833], ["Si", 0.2451, 0.7566, 0.0788], ["Si", 0.4949, 0.0021, 0.0827], ["Si", 0.7517, 0.2502, 0.0819], ["Si", 0.4984, 0.5003, 0.0824], ["Si", 0.7484, 0.7515, 0.0839], ["Si", 0.1274, 0.3687, 0.0477], ["Si", 0.3725, 0.1303, 0.0413], ["Si", 0.125, 0.8846, 0.0308], ["Si", 0.3721, 0.6248, 0.0391], ["Si", 0.6246, 0.3735, 0.0402], ["Si", 0.8771, 0.1259, 0.0394], ["Si", 0.617, 0.8733, 0.0426], ["Si", 0.8794, 0.6362, 0.0415], ["Si", 0.0282, 0.2377, 0.0022], ["Si", 0.2418, 0.0428, 0.9919], ["Si", 0.9658, 0.7762, 0.9922], ["Si", 0.2671, 0.4653, 0.0052], ["Si", 0.4785, 0.2704, 0.9985], ["Si", 0.7553, 0.9833, 0.003], ["Si", 0.5239, 0.7242, 0.9992], ["Si", 0.733, 0.5256, 0.0049], ["O", 0.1854, 0.9485, 0.768], ["O", 0.8583, 0.1227, 0.7806], ["B", 0.9858, 0.4146, 0.4884], ["B", 0.0363, 0.5942, 0.6191], ["O", 0.1658, 0.1082, 0.8984], ["Zn", 0.798, 0.2788, 0.514], ["N", 0.4382, 0.9438, 0.722], ["B", 0.0836, 0.6408, 0.927], ["O", 0.1976, 0.6937, 0.9214], ["O", 0.0452, 0.1097, 0.6235], ["O", 0.3476, 0.9777, 0.5489], ["O", 0.7907, 0.2809, 0.4571], ["B", 0.8703, 0.0216, 0.5181], ["B", 0.0642, 0.7007, 0.7322], ["O", 0.2543, 0.4647, 0.5827], ["O", 0.7265, 0.297, 0.7831], ["O", 0.6624, 0.233, 0.5459], ["Zn", 0.9618, 0.1816, 0.7322], ["B", 0.9436, 0.8997, 0.7329], ["B", 0.8686, 0.3833, 0.9476], ["N", 0.8498, 0.8784, 0.9783], ["Zn", 0.5807, 0.3502, 0.7394], ["Zn", 0.4579, 0.3161, 0.9023], ["Zn", 0.9654, 0.4049, 0.6935], ["O", 0.6353, 0.6283, 0.9861], ["N", 0.1624, 0.9614, 0.6675], ["O", 0.9401, 0.8798, 0.6101], ["B", 0.7667, 0.8919, 0.9428], ["O", 0.562, 0.705, 0.7727], ["N", 0.7692, 0.7187, 0.4719], ["O", 0.3697, 0.3632, 0.4296], ["Zn", 0.269, 0.0225, 0.7117], ["N", 0.1586, 0.3165, 0.9122], ["B", 0.4338, 0.5486, 0.6988], ["O", 0.6859, 0.9921, 0.9548], ["B", 0.1409, 0.4374, 0.9289], ["N", 0.4163, 0.0948, 0.7807], ["B", 0.434, 0.9782, 0.7654], ["Zn", 0.3849, 0.1032, 0.4962], ["Zn", 0.1446, 0.3837, 0.6238], ["B", 0.1939, 0.7449, 0.5826], ["Zn", 0.5059, 0.0826, 0.6921], ["N", 0.2313, 0.1828, 0.4613], ["Zn", 0.712, 0.3832, 0.8782], ["O", 0.7638, 0.6156, 0.7662], ["Zn", 0.413, 0.2565, 0.6429], ["O", 0.7478, 0.7366, 0.5463], ["O", 0.5031, 0.5241, 0.4618], ["O", 0.4806, 0.4008, 0.6155], ["N", 0.7377, 0.0997, 0.6535], ["Zn", 0.3318, 0.3939, 0.8115], ["N", 0.1093, 0.7118, 0.6171], ["B", 0.9594, 0.4461, 0.566], ["O", 0.226, 0.0039, 0.8387], ["B", 0.7111, 0.9719, 0.8246], ["O", 0.5991, 0.2569, 0.8672], ["O", 0.6276, 0.2131, 0.7057], ["O", 0.3547, 0.8175, 0.8961], ["O", 0.2444, 0.2936, 0.6601], ["N", 0.0971, 0.3032, 0.7202], ["Zn", 0.1002, 0.363, 0.778], ["O", 0.5128, 0.2212, 0.9527], ["B", 0.1771, 0.0017, 0.8789], ["O", 0.7175, 0.5988, 0.8805], ["O", 0.0735, 0.5245, 0.6522], ["O", 0.9891, 0.6245, 0.7523], ["N", 0.4426, 0.9778, 0.4609], ["Zn", 0.7846, 0.6083, 0.5841], ["B", 0.2524, 0.9725, 0.5752], ["Zn", 0.893, 0.0416, 0.6414], ["Zn", 0.7, 0.5726, 0.6768], ["N", 0.1135, 0.3326, 0.835], ["O", 0.8433, 0.2557, 0.6942], ["O", 0.6469, 0.9873, 0.5957], ["O", 0.9175, 0.1265, 0.5282], ["B", 0.1533, 0.1946, 0.9295], ["B", 0.5466, 0.8125, 0.7954], ["O", 0.1483, 0.8902, 0.8952], ["O", 0.2752, 0.6768, 0.5613], ["O", 0.8339, 0.9616, 0.834], ["B", 0.2551, 0.5585, 0.7444], ["O", 0.0468, 0.0648, 0.446], ["O", 0.5122, 0.0601, 0.8734], ["N", 0.3535, 0.5112, 0.5181], ["O", 0.4297, 0.8677, 0.7918], ["B", 0.0635, 0.9218, 0.6914], ["B", 0.1458, 0.992, 0.8048], ["O", 0.6676, 0.7261, 0.7105], ["N", 0.0202, 0.8123, 0.712], ["O", 0.886, 0.8859, 0.4283], ["N", 0.332, 0.2952, 0.8602], ["B", 0.0553, 0.8369, 0.6042], ["O", 0.8948, 0.9034, 0.7691], ["Zn", 0.7272, 0.7379, 0.8463], ["B", 0.6359, 0.0715, 0.628], ["B", 0.7372, 0.1941, 0.6846], ["Zn", 0.2831, 0.8028, 0.7608], ["Zn", 0.5035, 0.7919, 0.7027], ["N", 0.1354, 0.1566, 0.9721], ["O", 0.5576, 0.4085, 0.5198], ["Zn", 0.7783, 0.892, 0.5763], ["N", 0.6453, 0.8609, 0.8175], ["O", 0.0159, 0.3471, 0.5843], ["O", 0.9501, 0.4823, 0.455], ["B", 0.8727, 0.5608, 0.7455], ["O", 0.4728, 0.7737, 0.955], ["O", 0.236, 0.5152, 0.7821], ["O", 0.5147, 0.6771, 0.8905], ["B", 0.3387, 0.897, 0.4605], ["N", 0.1615, 0.8731, 0.5782], ["B", 0.5945, 0.5802, 0.8943], ["Zn", 0.2777, 0.6225, 0.4777], ["O", 0.3775, 0.378, 0.9881], ["O", 0.9493, 0.3339, 0.9741], ["O", 0.7915, 0.4783, 0.9602], ["B", 0.233, 0.8023, 0.9051], ["Zn", 0.4946, 0.0487, 0.9337], ["N", 0.9851, 0.6891, 0.9488], ["Zn", 0.827, 0.6596, 0.9254], ["O", 0.8612, 0.3474, 0.9084], ["O", 0.2447, 0.0625, 0.6056], ["B", 0.9077, 0.9999, 0.8006], ["N", 0.6701, 0.0998, 0.8199], ["O", 0.8243, 0.4206, 0.833], ["B", 0.5599, 0.2885, 0.5347], ["B", 0.1999, 0.3117, 0.8666], ["N", 0.3106, 0.1943, 0.7211], ["B", 0.4475, 0.7531, 0.9148], ["Zn", 0.817, 0.5629, 0.4906], ["B", 0.4719, 0.4822, 0.5], ["B", 0.7766, 0.7901, 0.5082], ["Zn", 0.4779, 0.054, 0.5783], ["N", 0.147, 0.618, 0.4349], ["N", 0.8152, 0.9174, 0.5143], ["O", 0.6223, 0.1234, 0.4315], ["O", 0.852, 0.5367, 0.7029], ["O", 0.5467, 0.4964, 0.7049], ["B", 0.1665, 0.0598, 0.458], ["O", 0.8947, 0.4335, 0.7653], ["O", 0.5652, 0.4666, 0.9051], ["O", 0.4125, 0.6562, 0.6766], ["B", 0.7487, 0.1736, 0.7952], ["N", 0.3328, 0.7721, 0.4499], ["Zn", 0.0414, 0.1797, 0.5682], ["O", 0.1831, 0.2134, 0.5324], ["B", 0.572, 0.4733, 0.6169], ["O", 0.4349, 0.3152, 0.7698], ["O", 0.4467, 0.2235, 0.5375], ["N", 0.6638, 0.5515, 0.62], ["O", 0.3365, 0.0033, 0.9565], ["N", 0.9057, 0.432, 0.5238], ["B", 0.8159, 0.3878, 0.7941], ["O", 0.0907, 0.3478, 0.4838], ["O", 0.3319, 0.4964, 0.7174], ["Zn", 0.976, 0.3843, 0.8646], ["B", 0.3865, 0.2027, 0.7572], ["B", 0.2168, 0.2688, 0.7018], ["O", 0.0299, 0.026, 0.8126], ["O", 0.2191, 0.9537, 0.4689], ["B", 0.6714, 0.6825, 0.7497], ["Zn", 0.2215, 0.675, 0.6684], ["N", 0.5093, 0.1145, 0.6331], ["O", 0.1844, 0.4874, 0.9641], ["N", 0.9552, 0.5624, 0.5865], ["B", 0.1503, 0.0472, 0.634], ["N", 0.1987, 0.6761, 0.7296], ["Zn", 0.3736, 0.1296, 0.8376], ["Zn", 0.3127, 0.3368, 0.5453], ["O", 0.7544, 0.8204, 0.9103], ["B", 0.1622, 0.2497, 0.4928], ["B", 0.2971, 0.5513, 0.5564], ["O", 0.9645, 0.0048, 0.7057], ["B", 0.5942, 0.1401, 0.8544], ["O", 0.0722, 0.5232, 0.9066]]}, "definitions": "The barrier for holes is the channel's valence edge less the insulator's, and that for electrons is the insulator's conduction edge less the channel's. By our own rule, the glass's valence edge passes over one filled level for every 20 anions, which in oxides usually puts it 0.2 to 0.7 eV under the highest, and with nitrogen can put it further. Its conduction edge passes over up to as many empty levels that are spread over fewer than ten atoms.", "run_times": ["r²SCAN and HSE06 on the channel's crystal in our DFT code (8 atoms): 26 s on 16 vCPUs (Intel Xeon).", "melt, quench and vibrations of the glass with PET-MAD, 6 runs (145 atoms): 1,490 to 4,319 s each on 4 vCPUs (AMD EPYC, Intel Xeon).", "r²SCAN relaxation of the glass in our DFT code, 6 runs (145 atoms): 373 to 1,605 s each on 16 vCPUs (AMD EPYC, Intel Xeon).", "levels of the glass in our DFT code, once with HSE06 and twice with dielectric-dependent PBE0, 6 runs (145 atoms): 395 to 650 s each on 16 vCPUs (AMD EPYC, Intel Xeon).", "melt and quench of the insulator on the channel with PET-MAD, 10 runs (262 atoms): 1,441 to 2,461 s each on 16 vCPUs (AMD EPYC).", "r²SCAN relaxation of the stack in our DFT code, 10 runs (262 atoms): 162 to 548 s each on 16 vCPUs (AMD EPYC, Intel Xeon)."]}